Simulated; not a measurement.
{"formula": "Ag5Mn2Cl12", "space_group": "C2/m", "property": "Bader charges", "method": {"name": "r²SCAN+U (U = 1.7 eV on Mn), with Bader's analysis of the density", "program": "our DFT code", "known_error": "In our tests on over 100 crystals, our DFT code's and VASP's mean charges of an element differed by 0.01 e in the median, and by about 0.3 e at most, in perchlorates, where our DFT code's match a calculation with all the electrons."}, "notes": ["Sites are numbered by element in the order of the structure's list, and are given only where an element's atoms differ by 0.05 e or more.", "A Bader charge is not an oxidation state: in a salt it's usually smaller, and in an alloy it also counts how the atoms share the space.", "Our own script averages the atoms' charges, and gives any maximum of the density on a bond between two like atoms of a non-metal or metalloid to those atoms.", "Electrons between the atoms, as in an electride, count as an atom's unless the density has a maximum there.", "The remaining notes are on the crystal's structure and ground state.", "r²SCAN+U can choose the wrong magnetic order, or give one to a crystal that really has none."], "caution": "The crystal's structure or ground state is in some doubt; see the notes after the results.", "values": {"mean_charges_e": {"Ag": 0.77, "Mn": 1.47, "Cl": -0.57}, "charges_of_unlike_sites_e": {"Ag1": 0.78, "Ag2": 0.74, "Ag3": 0.8, "Cl1": -0.69, "Cl2": -0.7, "Cl3": -0.48, "Cl4": -0.53}, "mean_basin_volumes_Å3": {"Ag": 19.1, "Mn": 11.1, "Cl": 27.7}}, "structure": {"cell": {"a": 14.008, "b": 7.178, "c": 9.12, "beta": 101}, "sites": [["Ag", "2a", 0, 0, 0], ["Ag", "4i", 0.285, 0, 0.7812], ["Ag", "4i", 0.3482, 0, 0.1629], ["Mn", "4h", 0, 0.2417, 0.5], ["Cl", "4i", 0.0458, 0, 0.3325], ["Cl", "4i", 0.4544, 0, 0.6616], ["Cl", "8j", 0.1291, 0.256, 0.0245], ["Cl", "8j", 0.1761, 0.2577, 0.6508]], "relaxed_in": "r²SCAN+U (U = 1.7 eV on Mn)", "starting_structure": "a calculated one from the Alexandria database"}, "ground_state": {"method": "r²SCAN+U", "program": "our DFT code", "energy_above_hull_meV_per_atom": 28, "magnetic_order": "ferrimagnetic"}, "notes_on_the_results": {"notes": ["The remaining notes are on the crystal's structure and ground state.", "The crystal's relaxation moved far from the starting structure.", "The crystal comes out as a metal with its U, which suits insulators: a U favours moments, and an order of charges or orbitals that would open a gap can be missed."]}, "run_times": {"this_property": ["Our DFT code, r²SCAN+U single point with Bader charges (19 atoms, 240 k-points, spin-polarised): 52 s on 16 vCPUs (AMD EPYC)."]}}